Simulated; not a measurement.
{"formula": "La3FeAlS7", "space_group": "P6_3", "property": "dielectric response", "method": {"name": "r²SCAN finite displacements for the vibrations and the Born charges, by forces and Berry phases, and HSE06 perturbation theory for the electronic permittivity, at 0 K, in its magnetic order and averaged over that order's domains", "program": "dft", "known_error": "In our tests of this method on magnetic insulators in which HSE06 gave a value, most of them with a U, the electronic permittivity was typically 5% from the measured one (12 crystals, whose mean errors reached 10%), and the static one typically 7% (15, many measured at room temperature, whose mean errors reached 21%)."}, "notes": ["The indices and the reflectance, at normal incidence, hold well below the gap and above the vibrations, and the polarisability is by Clausius and Mossotti's relation. A single permittivity is a mean over directions, and the single index and the reflectance follow from the mean electronic permittivity. The principal indices are listed lowest first, and the birefringence is their spread.", "Tensors have x along a and y in the plane of a and b, and a Born tensor is that of the atom at its site's listed position, with a row for each direction of the field. An element's sites are numbered in the structure's order.", "The listed frequencies are harmonic, at Γ and transverse, with each degenerate set given once. Stability away from Γ wasn't calculated.", "The static permittivity is for a cell that keeps its shape, so it leaves out any part from a piezoelectric strain.", "The remaining notes are on the crystal's structure and ground state.", "r²SCAN can choose the wrong magnetic order, or give one to a crystal that really has none."], "caution": "Some of these results are doubtful; see the notes after them.", "structure": {"cell": {"a": 10.193, "c": 6.088}, "sites": [["La", "6c", 0.1406, 0.3738, 0], ["Fe", "2a", 0, 0, 0.2927], ["Al", "2b", "1/3", "2/3", 0.4209], ["S", "2b", "1/3", "2/3", 0.7849], ["S", "6c", 0.0871, 0.2284, 0.5481], ["S", "6c", 0.1014, 0.5815, 0.2764]], "relaxed_in": "r²SCAN", "starting_structure": "a calculated one from the Materials Project"}, "values": {"static_permittivity": 17.7, "electronic_permittivity": 6.14, "ionic_permittivity": 11.6, "refractive_index": 2.48, "principal_refractive_indices": [2.477, 2.477, 2.48], "birefringence": 0.003, "reflectance_below_the_gap": 0.181, "electronic_polarisability_Å3_per_formula_unit": 41.3, "static_permittivity_tensor": [[16.1, 0, 0], [0, 16.1, 0], [0, 0, 20.8]], "electronic_permittivity_tensor": [[6.13, 0, 0], [0, 6.13, 0], [0, 0, 6.15]], "born_charges_e": [{"site": "La", "mean": 4.3, "tensor": [[3.6, -0.27, 0.28], [-0.18, 5.51, 0.58], [0.32, 0.14, 3.78]]}, {"site": "Fe", "mean": 1.92, "tensor": [[1.53, -0.01, 0], [0.01, 1.53, 0], [0, 0, 2.7]]}, {"site": "Al", "mean": 2.58, "tensor": [[2.38, 0.1, 0], [-0.1, 2.38, 0], [0, 0, 2.99]]}, {"site": "S1", "mean": -2.44, "tensor": [[-2.32, 0.02, 0], [-0.02, -2.32, 0], [0, 0, -2.69]]}, {"site": "S2", "mean": -2.54, "tensor": [[-2.6, -0.04, 0.08], [-0.13, -2.24, -0.26], [-0.02, -0.18, -2.79]]}, {"site": "S3", "mean": -2.44, "tensor": [[-2.74, 0.33, 0.25], [0.41, -2.6, -0.22], [0.35, -0.16, -1.98]]}], "infrared_active_frequencies_cm-1": [52, 73, 78, 95, 119, 139, 146, 153, 154, 171, 191, 197, 202, 222, 222, 258, 259, 272, 293, 353, 425, 474], "permittivity_that_each_adds": [0.46, 0.17, 0.75, 0.05, 0.2, 1.47, 2.68, 1.75, 0.45, 0.19, 1.36, 0.02, 0.39, 0.0, 0.05, 0.92, 0.07, 0.13, 0.0, 0.01, 0.29, 0.14], "other_optical_frequencies_cm-1": [71, 82, 82, 89, 105, 115, 137, 147, 169, 172, 179, 189, 192, 213, 219, 241, 248, 254, 257, 279, 281, 354, 441, 479], "highest_polar_longitudinal_frequency_cm-1": 495}, "ground_state": {"method": "r²SCAN", "program": "dft", "energy_above_hull_meV_per_atom": 0, "magnetic_order": "antiferromagnetic", "kind_of_order_is_decided_in_this_method": false}, "notes_on_the_results": {"notes": ["Perturbation theory here doesn't take r²SCAN with spin, so the electronic permittivity is HSE06's, on the same structure. The field's k-mesh was a little too coarse. So HSE06's response is corrected by half of the change that PBEsol+U shows from that mesh to a converged one, since HSE06's electronic permittivity changed by about that share in our tests. Uncorrected, the mean electronic permittivity is 6.06.", "Of the 11.6 that the ions add to the mean permittivity, 2.68 comes from the vibration at 146 cm⁻¹ (kinetic energy 53% S and 40% Fe), 1.75 from that at 153 cm⁻¹ (62% S and 26% La) and 1.47 from that at 139 cm⁻¹ (64% S, 16% La and 11% Al). The lowest vibration that adds 0.1 or more is at 52 cm⁻¹ (79% La and 17% S), and adds 0.46. The polar vibrations' mean frequency, weighted by what each adds and taken over inverse squares, is 127 cm⁻¹.", "The lowest optical vibration's kinetic energy is 79% La and 17% S, and the highest one's 62% Al and 38% S.", "Where the gap without exact exchange is narrow or closed, as it is here, HSE06's electronic permittivity can be far off.", "Whether it has a gap depends on its magnetic state, since it is a metal in at least one other that was tried.", "For comparison, the crystal was relaxed again and calculated wholly in PBEsol, with a U of 3.5 eV on Fe. Its volume there is 4.1% smaller. That gives a mean electronic permittivity of 7.58 and a static one of 18.8, with the lowest vibration at 53 cm⁻¹. That relaxation, and any run in PBEsol with phonons or Berry phases, count in this record's times, but not in its values.", "The remaining notes are on the crystal's structure and ground state.", "The magnetic order is undecided, since the states that were compared may fill their orbitals differently.", "A distortion to a lower symmetry strains the crystal by up to 0.6% and shifts atoms by up to 0.04 Å, which is averaged out in the structure that is given.", "Without a U, the gap in r²SCAN of a compound with moments on an open d shell can be several times too narrow."]}, "run_times": {"this_property": ["r²SCAN finite-difference Γ-point phonons with their ground state (24 atoms, 45 k-points, spin-polarised): 2.2 h on 16 vCPUs (AMD EPYC).", "r²SCAN single point with Berry-phase polarisation, 73 runs (24 atoms, 96 k-points, spin-polarised): 4.7 to 9.2 min each on 16 vCPUs (AMD EPYC), summing to 7.5 h.", "HSE06 single point (24 atoms, 16 k-points, spin-polarised): 3.9 min on 16 vCPUs (AMD EPYC).", "HSE06 DFPT permittivity and Born charges with their ground state (24 atoms, 16 k-points, spin-polarised): 2.7 h on 32 vCPUs (AMD EPYC).", "PBEsol+U single point, 6 runs (spin-polarised): from 56 s (24 atoms, 80 k-points) to 2.6 min (48 atoms, 40 k-points) on 16 vCPUs (AMD EPYC), summing to 8.9 min.", "PBEsol+U search for the lowest filling of the orbitals (48 atoms, 4 k-points, spin-polarised, light settings): 5.9 min on 4 vCPUs (AMD EPYC).", "PBEsol+U single point with band energies, 5 runs (24 atoms, 80 k-points, spin-polarised): from 95 s (bands at 53 k-points) to 2.0 min (bands at 70 k-points) on 16 vCPUs (AMD EPYC), summing to 8.7 min.", "PBEsol+U DFPT permittivity and Born charges with their ground state (24 atoms, 16 k-points, spin-polarised): 6.5 min on 16 vCPUs (AMD EPYC).", "PBEsol+U DFPT permittivity and Born charges with their ground state (24 atoms, 32 k-points, 256-point k-mesh for the field's response in a reduced basis, spin-polarised): 12 min on 32 vCPUs (Intel Xeon).", "PBEsol+U relaxation (48 atoms, 12 k-points, spin-polarised, 7 steps): 1.9 min on 16 vCPUs (AMD EPYC).", "PBEsol+U DFPT Γ-point phonons, permittivity and Born charges with their ground state (24 atoms, 32 k-points, 256-point k-mesh for the field's response in a reduced basis, spin-polarised): 89 min on 32 vCPUs (Intel Xeon).", "Together these used 301 vCPU-hours."]}}